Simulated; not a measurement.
{"title": "Diffusion of Mn through TiSi, by Ti vacancies", "series": ["Guests in TiSi, on the Ti site", "Mn in silicides, on a metal's site"], "method": "Plane-wave PAW DFT in our DFT code, in a neutral periodic cell of the ideal crystal, of fixed size, at 0 K, with no zero-point energy or spin–orbit coupling. The learned potential PET-MAD-S 1.6 proposed starting structures, and gives none of the values. r²SCAN relaxed them with quicker settings: a 2×2×2 k-mesh, a smearing of 0.2 eV, coarser grids, larger cores for a host's late metals, and plane waves that fade out around 390 eV. r²SCAN's energies are single points at those structures, on a 6×6×5 mesh (interpolated from a coarser one) with that cutoff at 510 eV and a search for lower electronic and magnetic states, and are extrapolated from a smearing of 0.1 eV to none. PBEsol, RPBE and optB86b-vdW gave single points on the coarse mesh, with spin only where r²SCAN has moments and with those structures stretched to each one's own lattice, and take r²SCAN's correction for the mesh.", "search": "The potential found 20 forms and tried 86 paths between them. r²SCAN then made 15 relaxations, screened the saddles that could matter by single points, and made 12 climbing-image elastic bands, from bent starts. No saddle's vibrations were calculated. The search allows one vacancy, within 5.8 Å of the guest, and at most one host atom on a wrong site, so it leaves out clusters of vacancies. This is diffusion through the perfect lattice, while in a real film grain boundaries are often much faster.", "definitions": "The migration barrier is the highest saddle of the lowest path found on which the guest can travel without end, over the defect's lowest form. The pair has to travel as a whole, so the vacancy must also get round the guest, or leave it and come back. A binding energy is positive where the two attract. The activation energies are the highest saddle over the lone guest on its site, with and without the cost of making the vacancy, and hold at low temperature while few guests are paired. But where a vacancy costs less than the binding energy, most guests on these sites are paired in equilibrium, so the one with equilibrium vacancies counts from the pair, and equals the migration barrier. Clusters aren't allowed for. A guest that prefers another sort of site has to pay that difference too. A removed host atom goes to a reservoir at either of two limits. Each is where the host meets that pure element (hexagonal close-packed Ti; diamond-cubic Si) or, if that comes first, where the other element's vacancies cost nothing. Each method has its own limits, which are named as in r²SCAN. These are outer bounds, which ignore antisites, the host's other compounds and any that the guest would form. A relaxation volume is by how much the defect would swell the crystal at a fixed shape (which the bulk modulus also assumes), and directions are on the conventional cell's three axes.", "known_errors": "Against measurements, the main method's activation energies with equilibrium vacancies, taken at a pure element's chemical potential or midway between the two and not at these records' narrower limits, were 51% off on average (2.25 eV, and at worst 101% too high, for Mo in MoSi₂) for 10 cases in TiC, ZrC, NbC, NiAl, MoSi₂, TiSi₂, CoSi₂ and TiN, and 9 were too high. That misses our mark for the values. The other functionals erred alike. The cell's size and the search's limits explain a part. The rest, which wasn't tested, is probably that real samples are off stoichiometry, and diffuse by clusters of defects or along boundaries. So diffusion in a real film may be many decades faster. The barrier wasn't checked apart from the other terms. In tests, a final mesh 1.6 times as dense moved 9 barriers by 0.01 eV on average (0.4% of their size, and 0.03 eV at most), and 21 vacancies' formation energies by 0.03 eV on average (1.4% of their size, and 0.13 eV at most). Cells of twice the size moved 14 barriers by 0.09 eV on average (3.0% of their size, and 0.39 eV at most), and 12 vacancies' formation energies by 0.07 eV on average (2.3% of their size, and 0.29 eV at most). VASP in our DFT code's place moved 7 barriers by 0.01 eV on average (0.3% of their size, and 0.02 eV at most), and 4 vacancies' formation energies by 0.01 eV on average (0.3% of their size, and 0.02 eV at most). The search can miss a lower path or form. Of 53 routes that a test searched again, twice as hard and with other potentials, 4 ended with a saddle or a resting form over 0.1 eV lower, and 2 with one that much higher, by up to 23% of the barrier. Binding energies are less sure in proportion. The denser mesh moved 7 of them by 0.03 eV on average (9% of their size, and 0.06 eV at most), and the larger cells moved 10 by 0.04 eV (10%, and 0.14 eV at most).", "host": {"name": "TiSi", "structure": "FeB type", "space_group": "Pnma (62)", "r²SCAN lattice constants, Å": [6.507, 3.631, 4.99], "r²SCAN bulk modulus, GPa": 155, "supercell": "96 sites, at least 11.91 Å from their images", "formation energy, eV per atom": {"r²SCAN": -0.8, "PBEsol": -0.85, "RPBE": -0.74, "optB86b-vdW": -0.77}, "r²SCAN mean Bader charges, e": {"Ti": 1.26, "Si": -1.26}, "r²SCAN chemical potentials, in eV from the pure elements'": {"Ti-rich": {"Ti": 0.0, "Si": -1.61}, "Si-rich": {"Ti": -1.61, "Si": 0.0}}}, "values": {"migration barrier, eV": {"r²SCAN": 3.15, "PBEsol": 3.18, "RPBE": 2.95, "optB86b-vdW": 3.08}, "vacancy's formation energy, eV": {"against pure Ti": {"r²SCAN": 3.43, "PBEsol": 3.44, "RPBE": 3.09, "optB86b-vdW": 3.26}, "Ti-rich": {"r²SCAN": 3.43, "PBEsol": 3.44, "RPBE": 3.09, "optB86b-vdW": 3.26}, "Si-rich": {"r²SCAN": 1.82, "PBEsol": 1.74, "RPBE": 1.61, "optB86b-vdW": 1.71}}, "activation energy with equilibrium vacancies, eV": {"Ti-rich": {"r²SCAN": 6.36, "PBEsol": 6.38, "RPBE": 5.83, "optB86b-vdW": 6.1}, "Si-rich": {"r²SCAN": 4.75, "PBEsol": 4.67, "RPBE": 4.35, "optB86b-vdW": 4.56}}, "binding energy of the lowest pair, eV": {"r²SCAN": 0.21, "PBEsol": 0.24, "RPBE": 0.21, "optB86b-vdW": 0.24}, "activation energy at a fixed concentration of vacancies, eV": {"r²SCAN": 2.93, "PBEsol": 2.93, "RPBE": 2.74, "optB86b-vdW": 2.84}, "r²SCAN binding energy of a pair 5.02 Å apart, partly with the quicker settings, eV": 0.04, "the path's highest hop that moves the guest": {"in which": "the guest moves 3.29 Å", "its top over the lowest pair, eV": {"r²SCAN": 1.96, "PBEsol": 2.25, "RPBE": 1.9, "optB86b-vdW": 2.1}}, "directions": "That barrier is for travel along [0 1 0] or any equivalent. A vacancy that goes further than 5.8 Å from the guest wasn't tried, and might open more directions at that barrier.", "migration barrier in all three dimensions (an upper bound), eV": {"r²SCAN": 3.62, "PBEsol": 3.67, "RPBE": 3.37, "optB86b-vdW": 3.55}, "agreement": "r²SCAN, PBEsol, RPBE and optB86b-vdW put the migration barrier from 2.95 to 3.18 eV, a spread of 7% of r²SCAN's value."}, "rates": {"about": "Each is log₁₀ of a rate in s⁻¹, as ν exp(−E/kT) with that functional's energy. ν is 5.4 THz, the frequency in a sine-shaped well of the limiting hop's r²SCAN height, length and mass. That leaves out the entropy and the number of equivalent hops, which can add two or more decades, and an error of 0.1 eV is 0.75 decades at 400 °C.", "one pair's passages over the highest saddle": {"100 °C": {"r²SCAN": -29.7, "PBEsol": -30.2, "RPBE": -27.1, "optB86b-vdW": -28.9}, "400 °C": {"r²SCAN": -10.8, "PBEsol": -11.0, "RPBE": -9.3, "optB86b-vdW": -10.3}, "800 °C": {"r²SCAN": -2.0, "PBEsol": -2.2, "RPBE": -1.1, "optB86b-vdW": -1.7}}}, "the lowest form, in r²SCAN": {"form": "The guest is on a site of Ti, 0.03 Å from its centre. Empty site: Ti (3.2 Å from the guest).", "guest's nearest atoms' distances, Å": {"Si": [2.52, 2.53, 2.53, 2.53, 2.55, 2.7, 2.74], "Ti": [3.22, 3.22, 3.22, 3.23, 3.24]}, "guest's Bader charge, e": 0.55, "guest's Bader volume, Å³": 12.5, "guest's moment, μB": 3.15, "relaxation volume, Å³": -4.1, "atoms around the guest (x y z from it, Å)": "Si 1.77 1.80 0.07; Si -1.45 1.79 1.05; Si 1.77 -1.81 0.07; Si -0.97 0.05 -2.34; Si -1.42 -1.80 1.10; Si -0.88 0.01 2.56; Si 2.37 -0.01 -1.37; Ti 0.94 1.81 2.49; Ti 0.92 -1.81 -2.50; Ti 0.93 -1.82 2.49; Ti -2.33 -1.84 -1.29; Ti 0.95 1.82 -2.51; Ti 3.23 -0.01 1.22"}, "the highest saddle, in r²SCAN": {"on a hop in which": "an atom of Ti moves 3.23 Å", "that atom's nearest atoms' distances, Å": {"Si": [2.33, 2.33, 3.0, 3.01], "Ti": [2.94, 3.0, 3.01]}, "guest's nearest atoms' distances, Å": {"Si": [2.52, 2.53, 2.54, 2.54, 2.57, 2.67, 2.71], "Ti": [3.17, 3.19, 3.22, 3.22, 3.26]}, "guest's Bader charge, e": 0.54, "guest's Bader volume, Å³": 12.4, "guest's moment, μB": 3.16, "relaxation volume, Å³": 2.1, "atoms around the guest (x y z from it, Å)": "Si -1.43 -1.77 1.08; Si 1.75 1.82 0.05; Si -1.42 1.82 1.05; Si -0.72 0.12 -2.44; Si 1.75 -1.87 0.14; Si 2.42 -0.10 -1.13; Si -0.89 0.03 2.56; Ti -2.29 -1.75 -1.32; Ti 0.94 -1.80 -2.45; Ti 0.91 -1.79 2.51; Ti 0.93 1.83 2.47; Ti -2.33 1.85 -1.33; Ti 3.22 0.01 1.27; Ti -3.28 0.04 1.15"}, "path": {"about": "Energies here are r²SCAN's with the quicker settings, over form A, which is the lowest with the final ones. These hops can be repeated without end, and each round advances the guest by 3.63 Å along [0 1 0] on average.", "forms": {"A": {"energy, eV": 0.0, "form": "The guest is on a site of Ti, 0.03 Å from its centre. Empty site: Ti (3.2 Å from the guest)."}, "B": {"energy, eV": 0.05, "form": "The guest is on a site of Ti, 0.03 Å from its centre. Empty site: Ti (3.3 Å from the guest)."}, "C": {"energy, eV": 0.13, "form": "The guest is on a site of Ti, 0.01 Å from its centre. Empty site: Ti (5.0 Å from the guest)."}, "D": {"energy, eV": 0.07, "form": "The guest is on a site of Ti, 0.04 Å from its centre. Empty site: Ti (3.3 Å from the guest)."}, "E": {"energy, eV": 0.09, "form": "The guest is on a site of Ti, 0.02 Å from its centre. Empty site: Ti (3.5 Å from the guest)."}}, "hops": [{"from": "B", "to": "C", "in which": "an atom of Ti moves 3.23 Å", "top, eV": 3.11}, {"from": "C", "to": "B", "in which": "an atom of Ti moves 3.23 Å", "top, eV": 3.11}, {"from": "B", "to": "D", "in which": "the guest moves 3.29 Å", "top, eV": 1.96}, {"from": "D", "to": "E", "in which": "an atom of Ti moves 3.25 Å", "top, eV": 3.07}, {"from": "E", "to": "D", "in which": "an atom of Ti moves 3.25 Å", "top, eV": 3.07}, {"from": "D", "to": "B", "in which": "the guest moves 3.29 Å", "top, eV": 1.96}]}, "run_times": ["r²SCAN relaxation of the perfect supercell, in our DFT code (96 atoms): 67 s on 16 vCPUs (AMD EPYC).", "r²SCAN single points at the full cutoff, on the fine mesh with a search for lower electronic states, and on the coarse mesh, in our DFT code, 13 runs (95 to 96 atoms): 23 to 41 s each on one H100.", "single points in PBEsol, RPBE, optB86b-vdW, in our DFT code, 4 runs (95 to 96 atoms): 10 to 162 s each on one H100.", "relaxations of a reference crystal or molecule in each functional, in our DFT code, 8 runs (2 to 8 atoms): 6 to 78 s each on 8 vCPUs (AMD EPYC).", "a search for forms and paths with the learned potential PET-MAD-S 1.6, which only proposes structures (95 atoms): 1,218 s on 8 vCPUs (AMD EPYC).", "a stretch of the search for the lowest path, which is many r²SCAN relaxations and elastic bands, in our DFT code (95 atoms): 439 s on one H100.", "a search for single sites' forms with the learned potential PET-MAD-S 1.6, which only proposes structures, 2 runs (95 to 96 atoms): 82 to 288 s each on 4 vCPUs (AMD EPYC, Intel Xeon).", "r²SCAN relaxations of one site, in our DFT code, 2 runs (95 to 96 atoms): 77 to 271 s each on 8 vCPUs (AMD EPYC, Intel Xeon Platinum 8488C)."]}